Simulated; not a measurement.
{"formula": "CuNi2Ti3(PO4)6", "space_group": "P1", "property": "magnetic ground state among collinear orders", "method": {"name": "r²SCAN+U (U = 2.4 eV on Ni and 1.4 eV on Ti)", "program": "dft", "known_error": "On oxides and halides with a U in our tests, it told rightly whether a magnet has a net moment or is an antiferromagnet in 158 of 184, missed measured ordered moments by 0.3 μB on average, and gave an order to 10 of 11 that really have none. Its competing phases and elements may have used any of our builds. Put on one zero, their energies agreed within 0.13 meV per atom in nine of ten, but about one magnetic run in fifty ended in another state."}, "notes": ["The moments are spins alone, and a site's is that within a sphere whose radius is about 0.4 of its atom's shortest bond.", "A label such as Ni2 counts that element's sites, in the structure's order.", "r²SCAN binds monovalent Cu in oxides too weakly against divalent Cu and the metal, by about 0.1 eV for each Cu atom in our test against measurement. So it makes Cu₂O unstable against CuO and Cu, though the real one is stable."], "caution": "Some of these results are doubtful; see the notes after them.", "values": {"magnetic_order": "antiferromagnetic", "kind_of_order_is_decided_in_this_method": true, "net_moment_μB_per_formula_unit": 0.0, "site_moments_μB": {"Cu": [0.77, -0.77], "Ni2": [1.75, -1.75], "Ni1": [1.76, -1.76], "O5": [0.04, -0.04], "O3": [0.03, -0.03], "O18": [0.07, -0.07], "O22": [0.03, -0.03]}, "list_of_orders_from_another_structure_or_filling": [{"order": "the ground state's order (spins opposed in none of the Cu–Ni pairs at 2.84 Å, 1/3 at 4.96 Å and 1/3 of the Ni–Ni pairs at 6.01 Å)", "energy_meV_per_magnetic_atom": -43}, {"order": "spins opposed in none of the Cu–Ni pairs at 2.84 Å, 1/3 at 4.96 Å and 2/3 of the Ni–Ni pairs at 6.01 Å", "energy_meV_per_magnetic_atom": -43}, {"order": "spins opposed in none of the Cu–Ni pairs at 2.84 Å, 2/3 at 4.96 Å and 2/3 of the Ni–Ni pairs at 6.01 Å", "energy_meV_per_magnetic_atom": -43}, {"order": "spins opposed in all of the Cu–Ni pairs at 2.84 Å, 1/3 at 4.96 Å and 1/3 of the Ni–Ni pairs at 6.01 Å", "energy_meV_per_magnetic_atom": -42}, {"order": "parallel spins", "energy_meV_per_magnetic_atom": 0}, {"order": "Cu opposed to Ni (spins opposed in all of the Cu–Ni pairs at 2.84 Å, all at 4.96 Å and none of the Ni–Ni pairs at 6.01 Å)", "energy_meV_per_magnetic_atom": 0.5}]}, "structure": {"cell": {"a": 8.345, "b": 8.369, "c": 8.442, "alpha": 61.26, "beta": 60.98, "gamma": 61.72}, "sites": [["Cu", "1a", 0, 0, 0], ["Ni", "1a", 0.3601, 0.3623, 0.3518], ["Ni", "1a", 0.8621, 0.866, 0.8516], ["Ti", "1a", 0.2132, 0.2174, 0.2036], ["Ti", "1a", 0.5059, 0.5058, 0.494], ["Ti", "1a", 0.7164, 0.7197, 0.708], ["P", "1a", 0.1075, 0.8101, 0.396], ["P", "1a", 0.3138, 0.6095, 0.8956], ["P", "1a", 0.3994, 0.1083, 0.806], ["P", "1a", 0.6102, 0.9114, 0.3053], ["P", "1a", 0.8097, 0.4067, 0.0946], ["P", "1a", 0.9053, 0.317, 0.5968], ["O", "1a", 0.0463, 0.831, 0.2475], ["O", "1a", 0.1057, 0.3051, 0.4372], ["O", "1a", 0.1213, 0.7611, 0.8929], ["O", "1a", 0.1769, 0.9772, 0.3423], ["O", "1a", 0.2414, 0.0451, 0.843], ["O", "1a", 0.2679, 0.6124, 0.4278], ["O", "1a", 0.3011, 0.4502, 0.0936], ["O", "1a", 0.3555, 0.1783, 0.9667], ["O", "1a", 0.3851, 0.5241, 0.7386], ["O", "1a", 0.4267, 0.2683, 0.607], ["O", "1a", 0.4496, 0.1081, 0.2904], ["O", "1a", 0.4748, 0.6806, 0.8527], ["O", "1a", 0.5303, 0.7532, 0.3608], ["O", "1a", 0.5993, 0.9503, 0.7962], ["O", "1a", 0.6115, 0.4322, 0.2595], ["O", "1a", 0.6717, 0.8671, 0.4704], ["O", "1a", 0.7531, 0.3794, 0.5082], ["O", "1a", 0.7712, 0.9137, 0.1125], ["O", "1a", 0.8026, 0.6083, 0.9384], ["O", "1a", 0.8353, 0.2588, 0.0284], ["O", "1a", 0.8569, 0.4828, 0.6622], ["O", "1a", 0.9028, 0.1252, 0.7505], ["O", "1a", 0.9469, 0.8074, 0.595], ["O", "1a", 0.9767, 0.3547, 0.1621]], "relaxed_in": "r²SCAN+U (U = 2.4 eV on Ni and 1.4 eV on Ti)", "starting_structure": "a calculated one from the Materials Project"}, "ground_state": {"method": "r²SCAN+U", "program": "dft", "energy_above_hull_meV_per_atom": 37}, "notes_on_the_results": {"notes": ["By their coarse meshes of k-points, the list's energies can be several meV off.", "The crystal's relaxation began in space group R3 with 36 atoms in the primitive cell, and didn't keep that symmetry.", "Spins are parallel out to 2.85 Å, and opposed in half of the Cu–Ni1 pairs at 4.95 Å and in none at 4.99 Å. The spins form (101) layers 1.7 to 4.3 Å apart, two up and two down.", "This is the lowest state found from 21 collinear starts. The list's distances and energies, per Cu or Ni atom, are from rougher runs with fewer k-points, on the structure to which parallel spins first relaxed. With the two compared states relaxed and with the full k-points, this state lies 0.9 meV per Cu or Ni atom below parallel spins. The list leaves out further states, from −43 up. In the list, the states at 0 and +0.5 are metals.", "Parallel spins gain 80 meV per Cu or Ni atom on leaving the crystal's symmetry, under which the electrons share a degenerate level's orbitals equally. That comes from filling some of those orbitals rather than others, together with the distortion, and mostly from the filling if the atoms hardly move. The comparison of the orders allows for it.", "The list is from before parallel spins gained 80 meV per Cu or Ni atom, so its differences hold much of that gain, and aren't couplings of the spins.", "The crystal has moments on Cu, which has no U, and in our tests on such compounds the gap in r²SCAN+U was typically a third of HSE06's."]}}